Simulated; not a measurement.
{"formula": "BaLa2O4", "space_group": "Fd-3m", "property": "point defect", "of": {"defect": "Cl on O's site"}, "method": {"name": "r²SCAN supercell at one k-point, searched from several starting structures in PBEsol, corrected for its size, and set against HSE06's band edges", "program": "VASP 6.6.1, with our DFT code for the band edges and the permittivity, and pydefect 0.10.1 for the correction"}, "notes": ["Charges from +1 to −1 were calculated, in a supercell of 56 atoms whose images lie 10.5 Å apart. There, at one mean-value k-point, away from Γ, VASP relaxed ten defect structures with PBEsol, and then, with r²SCAN, the best at each charge that the defect held. A relaxation stops, often at its first step in the second functional, once it is predicted to gain under 4 meV more in the first or 8 meV in the second, and that gain is counted. One that runs out of steps may have up to 50 meV left. The size correction (after Kumagai and Oba) uses a static permittivity of 18.3.", "The remaining notes are on the crystal's structure and ground state.", "The gap in r²SCAN is typically 20 to 30% too narrow, by our tests."], "caution": "Some of these results are doubtful; see the notes after them.", "values": {"host_band_gap_eV": 4.84, "stable_charges": [1, 0], "further_charges_may_be_stable": true, "transition_levels": [{"charges": "+1/0", "above_valence_band_eV": null, "below_conduction_band_eV": null}], "formation_energy_with_fermi_level_at_valence_band_top_eV": {"+1": -2.68, "0": null}, "formation_energy_with_fermi_level_in_mid_gap_eV": -0.26, "growth_for_these_energies": {"favours_the_defect": "most", "chemical_potentials_from_elements_at_0_K_eV": {"Cl": -4.55, "O": -5.46}, "in_equilibrium_with": ["the phases into which the crystal would decompose, in its place", "solid BaO from the Materials Project", "solid Ba₂O from our own calculations", "solid Ba₂OCl₂ (structure by analogy)"]}, "unpaired_electrons": {"+1": 0, "0": 1}}, "structure": {"origin_choice": 2, "cell": {"a": 10.492}, "sites": [["Ba", "8a", 0.125, 0.125, 0.125], ["La", "16d", 0.5, 0.5, 0.5], ["O", "32e", 0.2679, 0.2679, 0.2679]], "relaxed_in": "r²SCAN", "starting_structure": "a calculated one from the Materials Project"}, "ground_state": {"method": "r²SCAN", "program": "our DFT code", "energy_above_hull_meV_per_atom": 22, "magnetic_order": "none"}, "notes_on_the_results": {"notes": ["Aligned by the mean electrostatic potential, HSE06's valence-band top lies 0.66 eV below r²SCAN's, and its conduction-band bottom 0.15 eV above r²SCAN's, whose gap is 4.02 eV with the supercell's settings. Unless it is said below, a deep level stays put while those edges move, so its depth changes by that edge's shift.", "It isn't known whether the defect can turn negative.", "At a charge of +1, it has 1 Ba at 2.98 Å, 3 La at 2.99 Å and 2 O at 3.63 Å, where O had 3 La at 2.45 Å, 1 Ba at 2.60 Å and 2 O at 3.18 Å, and lies 0.6 Å off the site, and one Ba atom has moved 1.0 Å away from the defect's site. At a charge of 0 the defect has the localised electron. It is shared by two La, which close from 3.61 to 3.46 Å and hold 28% and 24% of its orbital.", "These energies put the crystal 9 meV per atom above its competing phases of other formulas, which is within the functional's error, so it is taken as level with them, which narrows the chemical potentials' range or fixes them.", "The following capture's numbers are only for information, and aren't settled, since the energy of one of its two charges isn't. At a charge of 0 the defect can capture a hole from the valence-band top, which frees 4.58 eV. The atoms then move, by 2.8 amu^½ Å in mass-weighted distance, and give 0.93 eV to phonons, so the emission peaks at 3.65 eV. Of that relaxation, 0.36 eV is the correction for the cell's size, mostly for the ions' polarisation beyond it. The motion and its forces are only those within the cell. By the forces that set off that motion, the phonons' mean energy is 45 meV, and so the Huang–Rhys factor is 21. That makes the band 0.48 eV wide at half its height in the cold, and 0.58 eV at 300 K. The two states' parabolas cross 3.6 eV up, which is the classical barrier to capture without light. Any error in HSE06's gap passes into these energies.", "Much of the conduction-band bottom lies on La, whose 4f levels r²SCAN misplaces, so the defect's levels are less sure than usual. At a charge of −1 the extra electrons spread widely from each of the search's usual starting structures that settled in PBEsol, whose conduction band lies too low. So four distorted starting structures were relaxed again at a k-point where that band lies 0.69 eV higher. None gave a settled structure with those electrons localised in the gap. A DX centre isn't ruled out.", "At a charge of 0 the electron settles on La, whose empty 4f levels r²SCAN puts too low, so that charge's energy and levels aren't settled.", "These numbers aren't settled, and are only for information. With the Fermi level at the valence-band top, the formation energy came out at 1.90 eV at a charge of 0. A localised carrier's energy is from an orbital of the distorted cell without it, and moves with its band edge from r²SCAN to HSE06. Counted from the valence-band top, the runs put the level (+1/0) at 4.58 eV.", "Cl₂ and O₂ are taken as no richer than at 1000 K and 1 bar, and all else is at 0 K. With the Fermi level less than 2.68 eV above the valence-band top its energy is below zero, so it would form until it had pushed the Fermi level back. The supercell's shape and volume were held, and the strain around this Cl reaches its images, so the formation energies may be too high or too low.", "Only the nearest neighbours are listed, so longer bonds may be left out. HSE06 often makes so wide a gap too narrow, by a few tenths of an eV or, in the widest, by over 2 eV, so levels may lie further from one edge or both than is given, and one just inside the true gap may be missed. The edges' error also passes into the formation energies of charged states, and of those with a shallow or localised carrier.", "The remaining notes are on the crystal's structure and ground state.", "The crystal lies 22 meV per atom above another structure of this formula, one from the Materials Project in space group Pnma."], "on_the_method": {"known_error": "Twenty donors' levels were 0.15 eV from measured ones on average, but the seven deeper than 0.1 eV were 0.4 off and the worst 1.4; formation energies were 0.5 eV off for Schottky and Frenkel pairs, nearly all in halides, and a like calculation of neutral oxygen vacancies was 0.8 eV off."}}, "run_times": {"this_property": ["Our DFT code, r²SCAN single point (14 atoms, 3×3×3 k-mesh): 4 s on 4 vCPUs (Intel Xeon 6975P-C).", "Our DFT code, HSE06 single point with band energies (14 atoms, 16 k-points, bands at 1 k-point): 26 s on 16 vCPUs (AMD EPYC).", "Our DFT code, r²SCAN single point with band energies (14 atoms, 4×4×4 k-mesh, bands at 4 k-points): 9 s on 4 vCPUs (AMD EPYC).", "Our DFT code, r²SCAN DFPT Γ-point phonons, permittivity and Born charges with their ground state (14 atoms, 3×3×3 k-mesh, further k-points of its own for the field's response): 16 s on 16 vCPUs (AMD EPYC).", "pydefect, finite-size charge corrections, 12 runs: 2 to 4 s each on 4 vCPUs (AMD EPYC), summing to 28 s.", "Its runs, timed or not, include those on the perfect crystal, and any on an element, but not those behind its hull of competing phases."]}}